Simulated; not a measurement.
{"formula": "La5InGe2", "space_group": "I4/mcm", "property": "orbital make-up of the electronic states", "method": {"name": "r²SCAN, with Löwdin's projections of the states", "program": "our DFT code", "known_error": "In our tests on 61 crystals, our DFT code and VASP agreed within 0.05 eV on a centre and 1 point on a share nine times in ten, but another choice of orbitals often changes a share by 10 to 60% of itself, and typically moves a centre by 0.1 eV, or by 0.3 for an early metal's d and 0.7 for a metal's p."}, "notes": ["Our DFT code projects the states on free atoms' orbitals, made orthogonal by Löwdin's method, and our own script averages over energy, so counts and shares are approximate.", "A shell's centre is the mean energy of the middle 80% of its filled states, over all its element's atoms, and its marks are the means around their 10% and 90% points. Its count includes its share of the bonds, so a formally empty shell has one too.", "Energies are from the Fermi level, and states are counted down to −12 eV, or −17 for La 5d, In 5s, In 5p, Ge 4s and Ge 4p. A shell may have gaps between its marks, so its centre is a mean and needn't be a level. Weight in a distant band can pull a mark far out, and the centre too.", "Densities of states are of both spins, and are converged to about 5%, except beside narrow peaks and in dips. Those at the Fermi level are averaged over about 0.1 eV, so beside a steep edge they take in its tail.", "The rest of the states lies in shells that aren't named, such as most elements' outer s, or in no orbital, as between the atoms. Most metals' empty p shells aren't projected on, so their neighbours' counts and shares take in part of that weight.", "The d shell of La is wide enough to take in part of the neighbours' states, so its weight in the filled states and at the Fermi level can be too high.", "The f shell of La is empty in the free atom, so its count is mixed in from other states, and its weight in the filled states and at the Fermi level depends much on the projection.", "These states are calculated without spin–orbit coupling, which would split In 5p."], "caution": "The crystal's structure or ground state is in some doubt; see the notes after the results.", "values": {"filled_shells": {"La 5d": {"electrons_per_atom": 2.0, "centre_eV": -1.52, "lower_mark_eV": -5.1, "upper_mark_eV": -0.3}, "La 4f": {"electrons_per_atom": 0.1, "centre_eV": -1.07, "lower_mark_eV": -3.3, "upper_mark_eV": -0.2}, "In 5s": {"electrons_per_atom": 1.2, "centre_eV": -5.16, "lower_mark_eV": -5.3, "upper_mark_eV": -4.2}, "In 5p": {"electrons_per_atom": 2.5, "centre_eV": -0.96, "lower_mark_eV": -2.2, "upper_mark_eV": -0.4}, "Ge 4s": {"electrons_per_atom": 1.4, "centre_eV": -7.91, "lower_mark_eV": -8.3, "upper_mark_eV": -6.9}, "Ge 4p": {"electrons_per_atom": 2.9, "centre_eV": -1.78, "lower_mark_eV": -2.7, "upper_mark_eV": -0.7}}, "states_at_the_fermi_level_per_eV_per_atom": 0.82, "mean_states_per_eV_per_atom_in_ranges_from_the_fermi_level": {"−1.5 to 0 eV": 0.9, "−0.3 to 0 eV": 0.6, "0 to 0.3 eV": 1.08, "0 to 1.5 eV": 1.21}, "shares_at_the_fermi_level_percent": {"La 5d": 73, "Ge 4p": 7, "La 4f": 6, "In 5p": 5, "Ge 4s": 1, "the rest": 7}, "states_at_the_fermi_level_per_eV_per_atom_of_its_element": {"La 5d": 0.97, "La 4f": 0.085, "In 5s": 0.012, "In 5p": 0.36, "Ge 4s": 0.02, "Ge 4p": 0.22}}, "structure": {"cell": {"a": 8.364, "c": 14.584}, "sites": [["La", "4c", 0, 0, 0], ["La", "16l", 0.1611, 0.6611, 0.1393], ["In", "4a", 0, 0, 0.25], ["Ge", "8h", 0.3549, 0.8549, 0]], "relaxed_in": "r²SCAN", "starting_structure": "a calculated one from the Alexandria database"}, "ground_state": {"method": "r²SCAN", "program": "our DFT code", "energy_above_hull_meV_per_atom": 21, "magnetic_order": "ferromagnetic", "kind_of_order_is_decided_in_this_method": false}, "notes_on_the_results": {"notes": ["Within 1.5 eV of the Fermi level the density of states, per eV and atom and averaged over about 0.1 eV, is highest (2.07) at the upper end of that range. Within 1.5 eV of the Fermi level it is lowest (0.57) at −0.15 eV.", "The remaining notes are on the crystal's structure and ground state.", "DFT often gives a metal weak moments that the real one lacks, so this one's may not be real."]}, "run_times": {"this_property": ["Our DFT code, r²SCAN single point with density of states, 2 runs (16 atoms, 5×5×5 k-mesh, 9×9×9 k-mesh for the density of states, spin-polarised): 1.8 to 2.7 min each on 16 vCPUs (AMD EPYC)."]}}